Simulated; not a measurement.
{"formula": "Pd9InSb2", "space_group": "P4/mmm", "property": "orbital make-up of the electronic states", "method": {"name": "r²SCAN, with Löwdin's projections of the states", "program": "our DFT code", "known_error": "In our tests on 61 crystals, our DFT code and VASP agreed within 0.05 eV on a centre and 1 point on a share nine times in ten, but another choice of orbitals often changes a share by 10 to 60% of itself, and typically moves a centre by 0.1 eV, or by 0.3 for an early metal's d and 0.7 for a metal's p."}, "notes": ["Our DFT code projects the states on free atoms' orbitals, made orthogonal by Löwdin's method, and our own script averages over energy, so counts and shares are approximate.", "A shell's centre is the mean energy of the middle 80% of its filled states, over all its element's atoms, and its marks are the means around their 10% and 90% points. Its count includes its share of the bonds, so a formally empty shell has one too.", "Energies are from the Fermi level, and states are counted down to −12 eV, or −17 for In 5s, In 5p, Sb 5s and Sb 5p. A shell may have gaps between its marks, so its centre is a mean and needn't be a level. Weight in a distant band can pull a mark far out, and the centre too.", "Densities of states are of both spins, and are converged to about 5%, except beside narrow peaks and in dips. Those at the Fermi level are averaged over about 0.1 eV, so beside a steep edge they take in its tail.", "The rest of the states lies in shells that aren't named, such as most elements' outer s, or in no orbital, as between the atoms. Most metals' empty p shells aren't projected on, so their neighbours' counts and shares take in part of that weight.", "These states are calculated without spin–orbit coupling, which would split In 5p and Sb 5p."], "values": {"filled_shells": {"Pd 4d": {"electrons_per_atom": 9.4, "centre_eV": -3.05, "lower_mark_eV": -5.1, "upper_mark_eV": -1.3}, "In 5s": {"electrons_per_atom": 1.2, "centre_eV": -6.09, "lower_mark_eV": -8.0, "upper_mark_eV": -1.0}, "In 5p": {"electrons_per_atom": 1.9, "centre_eV": -3.98, "lower_mark_eV": -6.2, "upper_mark_eV": -1.6}, "Sb 5s": {"electrons_per_atom": 1.6, "centre_eV": -10.13, "lower_mark_eV": -11.7, "upper_mark_eV": -1.8}, "Sb 5p": {"electrons_per_atom": 3.0, "centre_eV": -5.13, "lower_mark_eV": -6.7, "upper_mark_eV": -1.7}}, "states_at_the_fermi_level_per_eV_per_atom": 0.33, "mean_states_per_eV_per_atom_in_ranges_from_the_fermi_level": {"−1.5 to 0 eV": 0.7, "−0.3 to 0 eV": 0.19, "0 to 0.3 eV": 0.49, "0 to 1.5 eV": 0.44}, "shares_at_the_fermi_level_percent": {"Pd 4d": 54, "Sb 5p": 25, "In 5p": 4, "Sb 5s": 1, "In 5s": 1, "the rest": 15}, "states_at_the_fermi_level_per_eV_per_atom_of_its_element": {"Pd 4d": 0.24, "In 5s": 0.027, "In 5p": 0.15, "Sb 5s": 0.029, "Sb 5p": 0.5}}, "structure": {"cell": {"a": 4.015, "c": 12.008}, "sites": [["Pd", "1a", 0, 0, 0], ["Pd", "2e", 0, 0.5, 0.5], ["Pd", "2g", 0, 0, 0.3361], ["Pd", "4i", 0, 0.5, 0.168], ["In", "1c", 0.5, 0.5, 0], ["Sb", "2h", 0.5, 0.5, 0.329]], "relaxed_in": "r²SCAN", "starting_structure": "a calculated one from the Alexandria database"}, "ground_state": {"method": "r²SCAN", "program": "our DFT code", "energy_above_hull_meV_per_atom": 21, "magnetic_order": "none"}, "notes_on_the_results": {"notes": ["Within 1.5 eV of the Fermi level the density of states, per eV and atom and averaged over about 0.1 eV, is highest (1.58) at the lower end of that range. Within 1.5 eV of the Fermi level it is lowest (0.11) at −0.35 eV."]}, "run_times": {"this_property": ["Our DFT code, r²SCAN single point with density of states (12 atoms, 243 k-points, 1,536-point k-mesh for the density of states): 24 s on 16 vCPUs (AMD EPYC)."]}}